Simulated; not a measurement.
{"formula": "HgTe", "space_group": "Fm-3m", "property": "lattice thermal conductivity", "of": {"temperature_K": 300}, "method": {"name": "harmonic phonons by finite displacements in r²SCAN+rVV10", "program": "Our DFT code for the forces and phonopy 4.13 for the interpolation, with our own scripts for the force constants and sums", "known_error": "In our tests of r²SCAN, 11 of 136 crystals with a measured structure had an imaginary mode, and in 7 crystals whose lowest mode was at 20i to 73i cm⁻¹, VASP's lay within 9 cm⁻¹ of it."}, "notes": ["The electrons are smeared by 0.15 eV, which weakens any anomaly that comes from the Fermi surface.", "In a metal an imaginary mode can depend on the functional: in our test on a compound without moments, one of about 70i cm⁻¹ in r²SCAN was a real 75 in PBEsol.", "The k-points can move a metal's low modes far: in our tests a denser mesh raised one by half in one metal, and made a large imaginary one real in another.", "Wavevectors q are in the reciprocal axes of the conventional cell.", "The values leave out spin–orbit coupling.", "The remaining notes are on the crystal's structure and ground state.", "A real form can lie above another if it is made at high pressure or temperature. DFT can also misrank two forms, as r²SCAN puts rutile above anatase, and hcp Co above bcc."], "caution": "The crystal's structure or ground state is in some doubt; see the notes after the results.", "values": {"conductivity_W_per_m_K": null}, "structure": {"cell": {"a": 6.045}, "sites": [["Hg", "4a", 0, 0, 0], ["Te", "4b", 0.5, 0.5, 0.5]], "relaxed_in": "r²SCAN+rVV10", "starting_structure": "a calculated one from the Materials Project"}, "ground_state": {"method": "r²SCAN+rVV10", "program": "our DFT code", "energy_above_hull_meV_per_atom": 94, "magnetic_order": "none"}, "notes_on_the_results": {"notes": ["No conductivity was calculated, since the Boltzmann equation needs every phonon to be real.", "There are imaginary modes at 2 of the 8 wavevectors that were calculated. The lowest calculated mode is 19i cm⁻¹ at q = (1/2, 1/2, 0). It has 100% of its kinetic energy on Te, and moves the atoms mostly across the wavevector. Te moves furthest. So the crystal, as calculated, would probably distort at 0 K, unless zero-point motion prevents it. Heat can make such a structure stable, which harmonic phonons can't show.", "The remaining notes are on the crystal's structure and ground state.", "The crystal's relaxation moved far from the starting structure.", "The crystal's relaxation began in space group Cmcm with 4 atoms in the primitive cell, and ended within 0.03 Å of the higher symmetry of space group Fm-3m.", "The crystal lies 94 meV per atom above another structure of this formula, a measured one (COD 1537778) in space group F-43m."]}, "run_times": {"this_property": ["Our DFT code, r²SCAN+rVV10 single point, 2 runs (2 atoms): 9 s (16×16×16 k-mesh) and 16 s (24×24×24 k-mesh) on 4 vCPUs (AMD EPYC).", "Our DFT code, r²SCAN+rVV10 single point, 13 runs: from 18 s (4 atoms, 2,048 k-points) to 2.9 min (8 atoms, 3,456 k-points) on 16 vCPUs (AMD EPYC), summing to 13 min.", "phonopy, phonon spectrum and thermal properties from given force constants (2 atoms): 1 s on 4 vCPUs (Intel Xeon).", "phonopy, phonon density of states from given force constants (2 atoms): 2 s on 4 vCPUs (Intel Xeon).", "Together these used 3.6 vCPU-hours."]}}